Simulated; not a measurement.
{"formula": "CaYNiS3", "space_group": "Cmcm", "property": "magnetic moments under pressure", "method": {"name": "r²SCAN, from cells of slightly less and more volume with the shape and atoms relaxed, at 0 K", "program": "dft", "known_error": "In our tests of r²SCAN on three strongly magnetic metals, the net moment's fall with pressure was within 12% of the measured one in two of them, but three times too small in YFe₂, and in 29 crystals whose d ln m/d ln V was 1 or more, another meta-GGA found no magnetic order in half, and typically differed by a factor of two in the rest."}, "notes": ["The remaining notes are on the crystal's structure and ground state.", "Without a U, r²SCAN can turn an insulating sulfide or selenide with moments into a metal, as r²SCAN did GaV₄S₈ in our tests, though most such metals had no gap in HSE06 either.", "r²SCAN can give a metal moments that are too large, or that the real one lacks, and can choose the wrong order."], "caution": "Some of these results are doubtful; see the notes after them.", "values": {"log_moment_slope_with_log_volume": 0.21, "hydrostatic_bulk_modulus_GPa": 60.5}, "structure": {"cell": {"a": 3.819, "b": 12.56, "c": 10.201}, "sites": [["Ca", "4c", 0, 0.2456, 0.25], ["Y", "4a", 0, 0, 0], ["Ni", "4c", 0, 0.5157, 0.25], ["S", "4c", 0, 0.9144, 0.25], ["S", "8f", 0, 0.3616, 0.5824]], "relaxed_in": "r²SCAN", "starting_structure": "a calculated one from the Alexandria database"}, "ground_state": {"method": "r²SCAN", "program": "dft", "energy_above_hull_meV_per_atom": 83, "magnetic_order": "ferromagnetic", "kind_of_order_is_decided_in_this_method": false}, "notes_on_the_results": {"notes": ["With 2% less and more volume (steps of 0.02 in ln V), and the shape and atoms relaxed, in the same magnetic order, the pressure changes by +1.27 and −1.15 GPa, which is a bulk modulus of 60.5 GPa. Each 1% of volume changes a by 0.24%, b by 0.41% and c by 0.35%.", "The integral of the spin density's size, which is 0.19 μB per atom, changes by −0.42% when squeezed and by +0.41% when stretched, so d ln m/d ln V is 0.21. The net moment doesn't change.", "In this method a strain lowers the structure's energy, so it is mechanically unstable, and these results are for it with its symmetry kept.", "The remaining notes are on the crystal's structure and ground state.", "The magnetic order is undecided, since the lowest states are too close to rank with confidence."]}, "run_times": {"this_property": ["r²SCAN relaxation in a fixed cell, 6 runs (12 atoms, 432 k-points, spin-polarised): from 37 s (2 steps) to 1.7 min (4 steps) on 16 vCPUs (Intel Xeon), summing to 5.4 min."]}}